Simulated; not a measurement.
{"formula": "MoTe2", "space_group": "P6_3/mmc", "property": "a dopant's or impurity's charge states, levels and formation energy", "of": {"defect": "W on Mo's site"}, "series": ["Guests on Mo's site in MoTe2 (P6_3/mmc)", "W on Mo's site in different crystals"], "results": {"r²SCAN+rVV10": {"method": {"name": "r²SCAN+rVV10 supercell at one k-point, searched from several starting structures in PBEsol, corrected for its size, and set against HSE06's band edges, with the energies of the states that are stable or nearly so from a larger supercell of 114 atoms at four k-points", "program": "VASP 6.6.1 for the supercells and the alignment of the band edges, and our DFT code for the host's permittivities, gap in HSE06 and competing phases, with our own scripts for the search, the relaxations and the size correction", "known_error": "As it's run here, against 33 measured levels of 4d and 5d metals on a site (21 in Si or Ge), this method was 0.18 eV off on average, or 14% of the gap (35% at worst), and mostly too high, where guessing mid-gap is 26% off. Any that it didn't find in the gap (5) count as at its edge. That passed our mark. The tests of the method as it's run here weren't blind: the calculation, and our rules for which values count, were refined after results on those cases had been seen, though nothing was fitted to them. Formation energies were checked only for 8 interstitial 3d metals in Si, and were 0.43 eV (16%) from measured ones on average, and mostly too low.", "formation_energies": "They are VASP's, all lowered by 0.01 eV, which is our DFT code's difference from it on single points at a charge of 0, each with its own elements. That is because VASP's PAW files here are lighter."}, "values": {"host_band_gap_in_HSE06_eV": 1.19, "stable_charges": [0], "further_charges_may_be_stable": true, "transition_levels": [], "formation_energy_with_fermi_level_at_valence_band_top_eV": {"0": 0.07}, "formation_energy_with_fermi_level_in_mid_gap_eV": 0.07, "growth_for_these_energies": {"favours_the_defect": "most", "chemical_potentials_from_elements_at_0_K_eV": {"W": 0.0, "Mo": -0.58}, "in_equilibrium_with": ["solid WTe₂ from the Materials Project"]}}, "bader_charges": {"method": "Bader's partition of r²SCAN+rVV10's density in our DFT code, on VASP's structures and spins, in units of e. They are usually much smaller than formal charges.", "by_the_cell's_charge": {"0": {"guest": 0.72, "atom_that_it_replaces": 0.68, "nearest_neighbours": [{"element": "Te", "count": 6, "mean_charge": -0.34, "in_the_perfect_crystal": -0.34}]}}}, "second_code": {"method": "Our DFT code repeated the stable states in r²SCAN+rVV10 as single points on VASP's structures and spins, with its own PAW files and its own energies of the elements. It then searched each for a lower electronic state, with the spin free and the atoms held. The structures, the band edges, any change in a larger supercell and any hydrogen-like estimate are taken from the first calculation, so those aren't checked.", "formation_energy_from_the_elements_in_mid_gap": {"VASP_eV": 0.67, "dft_eV": 0.65, "difference_as_percent": -2.3}, "search_by_charge": {"0": "It found no state more than 0.05 eV lower."}}}, "HSE06": {"method": {"name": "HSE06 supercell at one k-point, with the atoms relaxed from where r²SCAN+rVV10 left them after a search in PBEsol, and corrected for its size, with r²SCAN+rVV10's changes of energy in a larger supercell of 114 atoms at four k-points", "program": "Our DFT code, after the semilocal runs in VASP 6.6.1, with our own scripts for the search, the relaxations and the size correction", "known_error": "As it's run here, against 33 measured levels of 4d and 5d metals on a site (21 in Si or Ge), this method was 0.12 eV off on average, or 10% of the gap (32% at worst), and mostly too high, where guessing mid-gap is 26% off. Any that it didn't find in the gap (6) count as at its edge. That passed our mark. The tests of the method as it's run here weren't blind: the calculation, and our rules for which values count, were refined after results on those cases had been seen, though nothing was fitted to them."}, "values": {"host_band_gap_eV": 1.21, "stable_charges": [0], "further_charges_may_be_stable": true, "transition_levels": []}}, "DD-RSH-CAM": {"method": {"name": "DD-RSH-CAM supercell at one k-point, with the atoms relaxed from where r²SCAN+rVV10 left them after a search in PBEsol, and corrected for its size, with r²SCAN+rVV10's changes of energy in a larger supercell of 114 atoms at four k-points", "program": "Our DFT code, after the semilocal runs in VASP 6.6.1, with our own scripts for the search, the relaxations and the size correction", "known_error": "As it's run here, against 31 measured levels of 4d and 5d metals on a site (21 in Si or Ge), this method was 0.17 eV off on average, or 13% of the gap (32% at worst), and mostly too high, where guessing mid-gap is 25% off. Any that it didn't find in the gap (6) count as at its edge. That passed our mark. It gave no value for 2 more. The tests of the method as it's run here weren't blind: the calculation, and our rules for which values count, were refined after results on those cases had been seen, though nothing was fitted to them."}, "values": {"host_band_gap_eV": 1.14, "stable_charges": [0], "further_charges_may_be_stable": true, "transition_levels": []}}}, "agreement": "The functionals r²SCAN+rVV10, HSE06 and DD-RSH-CAM agree that this defect stays neutral, with no donor or acceptor level. Further charges may be stable in each. These results aren't independent: the hybrids start from r²SCAN+rVV10's structures and spins, or from each other's, and try no other charge, and r²SCAN+rVV10 takes HSE06's band edges.", "formation_energy_from_the_elements_in_mid_gap": {"about": "The guest comes from its element at 0 K, and any atom that it replaces returns to its own, so no compound limits their chemical potentials. The Fermi level is in the middle of HSE06's gap, and each method has its own lowest charge there. The elements have r²SCAN's structures and magnetic orders in each method, but for weak moments and moves worth under 0.05 eV, and any change that r²SCAN found in a larger supercell is added in each. Unless it's noted otherwise, the r²SCAN and rev-vdW-DF2 values are VASP's, shifted by our DFT code's difference from it on single points in r²SCAN. The HSE06 value comes from the same code and supercells as its levels, with no dispersion forces. The rev-vdW-DF2 value comes from single points in VASP on r²SCAN's structures and spins, at each charge within 0.5 eV of the lowest in r²SCAN. HSE06's and rev-vdW-DF2's formation energies haven't been checked against measurements. HSE06's value rests on elemental Mo and W, and a hybrid is poorly suited to a metal with partly filled d bands.", "r²SCAN+rVV10": {"program": "VASP, shifted towards our DFT code", "charge": 0, "energy_eV": 0.65}, "HSE06": {"program": "our DFT code", "charge": 0, "energy_eV": 0.6, "by_charge_with_fermi_level_at_valence_band_top_eV": {"0": 0.6}}, "rev-vdW-DF2": {"program": "VASP, shifted towards our DFT code", "charge": 0, "energy_eV": 0.6}, "agreement": {"on_the_sign": "they agree", "spread_eV": 0.05, "spread_as_percent_of_the_mean_size": 8}}, "explaining_quantities": {"about": "These are for the first supercell, and the charges that came out stable, except those whose energy is only an estimate. Each functional relaxes from the last one's structure, and stops once it's predicted to gain under 8 meV more (16 in r²SCAN, after its first step), so distances may be a few hundredths of an Å off its own minimum, or still the last one's. One k-point can split bonds that should be equal, by as much as 6% for a soft centre in a narrow gap, and so a splitting of that size doesn't show a real distortion. A guest's move off its site may be false too. Orbitals are Kohn–Sham ones at the supercell's one k-point, which misses the band edges, and count from that functional's own valence-band top with no correction for the cell's charge, so they aren't transition levels. The nearest atoms needn't all be bonded.", "host_band_edges_on_r²SCAN+rVV10's_structure_with_the_mean_potentials_aligned": {"r²SCAN+rVV10": {"valence_band_top_eV": 0.0, "conduction_band_bottom_eV": 0.86}, "HSE06": {"valence_band_top_eV": -0.25, "conduction_band_bottom_eV": 0.94}}, "host_static_permittivity_in_r²SCAN_principal_values": [8.9, 20.4, 20.4], "r²SCAN+rVV10": {"moments_and_shares": "within VASP's atomic spheres", "nearest_atoms_of_the_replaced_atom_Å": {"Te": [2.71, 2.71, 2.72, 2.72, 2.72, 2.72]}, "by_charge": {"0": {"no_atom_moved_in_this_functional": true, "nearest_atoms_Å": {"Te": [2.71, 2.71, 2.71, 2.72, 2.72, 2.74]}, "guest_off_its_site_Å": 0.01, "largest_move_of_a_host_atom_Å": 0.01, "the_cell's_moment_μB": 0, "highest_filled_orbital": {"eV": -0.13, "percent_on_the_guest": 4}, "lowest_empty_orbital": {"eV": 1.12, "percent_on_the_guest": 2}}}}, "HSE06": {"moments_and_shares": "Hirshfeld's and Voronoi's, in our DFT code", "nearest_atoms_of_the_replaced_atom_Å": {"Te": [2.7, 2.7, 2.71, 2.71, 2.71, 2.71]}, "by_charge": {"0": {"nearest_atoms_Å": {"Te": [2.71, 2.71, 2.71, 2.71, 2.71, 2.72]}, "guest_off_its_site_Å": 0.0, "largest_move_of_a_host_atom_Å": 0.01, "the_cell's_moment_μB": 0, "highest_filled_orbital": {"eV": -0.14, "percent_on_the_guest": 3}, "lowest_empty_orbital": {"eV": 1.49, "percent_on_the_guest": 1}}}}, "DD-RSH-CAM": {"moments_and_shares": "Hirshfeld's and Voronoi's, in our DFT code", "nearest_atoms_of_the_replaced_atom_Å": {"Te": [2.7, 2.7, 2.71, 2.71, 2.71, 2.71]}, "by_charge": {"0": {"nearest_atoms_Å": {"Te": [2.71, 2.71, 2.72, 2.72, 2.72, 2.72]}, "guest_off_its_site_Å": 0.0, "largest_move_of_a_host_atom_Å": 0.01, "the_cell's_moment_μB": 0, "highest_filled_orbital": {"eV": -0.13, "percent_on_the_guest": 3}, "lowest_empty_orbital": {"eV": 1.43, "percent_on_the_guest": 1}}}}}, "structure": {"host": {"relaxed_in": "r²SCAN+rVV10", "relaxed_by": "our DFT code", "cell": {"a": 3.542, "c": 14.181}, "sites": [["Mo", "2c", "1/3", "2/3", 0.25], ["Te", "4f", "1/3", "2/3", 0.6235]], "starting_structure": "a measured one from the Crystallography Open Database"}, "defect_in_r²SCAN+rVV10": {"supercell_vectors_Å": [[10.627, 0.0, 0.0], [5.313, 9.203, 0.0], [0.0, 0.0, 14.181]], "the_16_nearest_atoms_from_the_guest_by_charge_Å": {"0": [["Te", 0.0, 2.05, -1.78], ["Te", -1.77, -1.02, 1.79], ["Te", -1.77, -1.02, -1.78], ["Te", 1.77, -1.03, -1.79], ["Te", 1.77, -1.03, 1.79], ["Te", 0.0, 2.06, 1.81], ["Mo", 3.54, 0.0, 0.01], ["Mo", 1.77, 3.07, 0.01], ["Mo", -1.78, 3.07, 0.01], ["Mo", -3.55, 0.0, 0.01], ["Mo", 1.77, -3.08, 0.01], ["Mo", -1.78, -3.08, 0.0], ["Te", -3.54, 2.05, -1.79], ["Te", 3.55, 2.05, -1.79], ["Te", -3.54, 2.05, 1.8], ["Te", 0.0, -4.1, -1.79]]}}}, "notes": {"on all the methods": ["Charges from +2 to 0 were calculated, in a supercell of 54 atoms whose images lie 10.6 Å apart. There, at one mean-value k-point, away from Γ, VASP relaxed 15 defect structures with PBEsol, and then, with r²SCAN+rVV10, the best at each charge that the defect held. A relaxation stops, often at its first step in the second functional, once it is predicted to gain under 4 meV more in the first or 8 meV in the second (16 after its first step), and that gain is counted. One that runs out of steps may have up to 50 meV left. The size correction (after Kumagai and Oba) uses a static permittivity of 9 to 20 by axis. That correction takes the crystal as uniform, and served for the search's comparisons of sites, structures and spins in PBEsol and r²SCAN+rVV10, and for relaxation energies. For the formation energies and levels it was then replaced, in each functional and supercell, by a like correction for a Gaussian charge in a stack of dielectric slabs, one for each layer, with 0.5 Å of vacuum between them and the same overall permittivities. That includes a dipole across the nearest gap between layers, whose size was matched to the far atoms' potentials. None of the tests against measurements used the slabs. Of the structures in PBEsol, 4 began from random distortions, at a charge of 0. Where PBEsol left other forms near the best there, the lowest few were relaxed in r²SCAN+rVV10 too. That stage found no clearly lower state that is counted.", "Only the nearest neighbours are listed, so longer bonds may be left out.", "Every value leaves out spin–orbit coupling, which in r²SCAN+rVV10 hardly changes the host's gap. It is strong in the 5d shell of W, so any level or spin that involves that shell is less sure.", "The host was relaxed with its symmetry kept. On a coarser k-mesh that both codes took, VASP's gap with the supercell's PAW files differs from our DFT code's in HSE06 by −0.004 eV (−0.3%), and in DD-RSH-CAM by +0.008 eV (+0.7%).", "DD-RSH-CAM's share of exact exchange comes from the electronic permittivity in r²SCAN, and wasn't made self-consistent. Fitted to the screening in the random-phase approximation on r²SCAN's bands, its inverse range is 1.32 Å⁻¹.", "The search can still miss a lower structure. In 91 settled defects of a random sample, twelve further random starting structures at each charge that they held lowered the least energy at some Fermi level by over 0.1 eV in 11, in r²SCAN's first supercell. The median of those falls was 0.4 eV (17% of the gap), and the largest 1.9 eV. Counting unstable charges too, 27 of 424 states fell by over 0.1 eV. This record's values include no such further random structures.", "To scale any error here, 0.1 eV is 8.4% of this crystal's gap in HSE06. The tests and other runs of ours that the methods' notes cite mostly used earlier builds of the programs."], "on r²SCAN+rVV10": ["Aligned by the mean electrostatic potential, HSE06's valence-band top lies 0.25 eV below r²SCAN+rVV10's, and its conduction-band bottom 0.08 eV above r²SCAN+rVV10's, whose gap is 0.86 eV with the supercell's settings. Unless it is said below, a deep level stays put while those edges move, so its depth changes by that edge's shift.", "With r²SCAN+rVV10, VASP also relaxed the states that are stable or nearly so in a larger supercell, of 114 atoms whose images lie 15.4 Å apart, and corrected them likewise. That changed their energies by −0.01 eV at 0. In that cell they and the perfect crystal were last relaxed with four k-points in place of one, which by itself changed their energies by up to 0.01 eV. The results include those changes, while the structures are the first cell's. Any other charge takes the change of the nearest one that was repeated. Counting from the valence-band top, the first cell alone gave no level in the gap.", "The defect is neutral at every Fermi level, with no level in the gap.", "At a charge of 0, it has 6 Te at 2.72 Å, where Mo had 6 Te at 2.72 Å.", "Each layer's mean position in its plane was held, since in a supercell one defect can make whole layers slide, as it couldn't in a large crystal. Where W has a partly filled d or f shell, its levels are less sure, since r²SCAN misplaces such a shell. No run was made at a negative charge, since the search stops where PBEsol shows no level of the defect's own for more electrons, so such a state isn't ruled out.", "The chemical potentials rest on energies at 0 K in r²SCAN+rVV10, by our DFT code, of the elements, the host and any competing phases, each relaxed within its symmetry and searched for lower magnetic states in small cells. Those phases were picked from lists of known and predicted crystals by earlier calculations and learned potentials' estimates, so one may have been missed. Unmeasured cells that seem to be only the host with a little of the guest weren't counted.", "The formation energy depends only on the difference between the two chemical potentials, and other pairs may give the same."], "on HSE06": ["Our DFT code then relaxed the perfect cell and one of the defect's structures in HSE06, on the same lattice but without dispersion forces. The perfect cell's atoms moved by up to 0.02 Å, which gained 0.13 eV, and the defect's structures were given the same moves beforehand. The valence-band top and the gap of 1.21 eV are HSE06's by our DFT code for the crystal's own cell, whose atoms were relaxed likewise, but on a k-mesh and with its symmetry kept. That widened the gap by 0.02 eV.", "At each structure's end our DFT code searched for a lower electronic state, with the net spin free. The atoms were held in that search, so it can miss a state that is lower only once they have moved. For the states that count it found none more than 0.03 eV lower.", "With r²SCAN+rVV10, VASP also relaxed the states that are stable or nearly so in a larger supercell, of 114 atoms whose images lie 15.4 Å apart, and corrected them likewise. That changed their energies by −0.01 eV at 0. In that cell they and the perfect crystal were last relaxed with four k-points in place of one, which by itself changed their energies by up to 0.01 eV. HSE06 wasn't run in that cell, and its energies at those charges are given the same changes. Any other charge takes the change of the nearest one that was repeated.", "The defect is neutral at every Fermi level, with no level found in the gap. No positive state was found to be stable in the gap. No negative state was found to be stable in the gap.", "Counting from the valence-band top, the study from r²SCAN+rVV10's energies, in HSE06's gap of 1.19 eV on r²SCAN's structure, has no level in the gap.", "At a charge of 0, it has 6 Te at 2.71 Å, where Mo had 6 Te at 2.71 Å.", "The defect's own relaxation in HSE06 gained 0.00 eV at 0.", "Each layer's mean position in its plane was held, since in a supercell one defect can make whole layers slide, as it couldn't in a large crystal. Where W has a partly filled d or f shell, its levels are less sure, since its starting structures and spins come from semilocal functionals, and a hybrid too can misplace such a shell. No run was made at a negative charge, since the search stops where PBEsol shows no level of the defect's own for more electrons, so such a state isn't ruled out."], "on DD-RSH-CAM": ["Our DFT code then relaxed the perfect cell and one of the defect's structures in DD-RSH-CAM, on the same lattice but without dispersion forces. The perfect cell's atoms moved by up to 0.02 Å, which gained 0.09 eV, and the defect's structures were given the same moves beforehand. The valence-band top and the gap of 1.14 eV are DD-RSH-CAM's by our DFT code for the crystal's own cell, whose atoms were relaxed likewise, but on a k-mesh and with its symmetry kept. That widened the gap by 0.01 eV. DD-RSH-CAM's share of exact exchange falls from 100% at short range to 6% at long range, which is the inverse of the crystal's electronic permittivity, and is half way between at 0.4 Å. Where a band edge is made of d levels whose shell isn't full, DD-RSH-CAM's gap can be far too wide: by 1 to 3 eV in the monoxides from MnO to NiO (Liu et al., 2020, J. Phys.: Condens. Matter 32, 015502). In our tests it is 0.7 eV too wide in TiO₂, whose shell is empty, and in LiCoO₂, whose cobalt has no moment, it is 6.5 eV where HSE06 gives 4.2.", "At each structure's end our DFT code searched for a lower electronic state, with the net spin free. The atoms were held in that search, so it can miss a state that is lower only once they have moved. For the states that count it found none more than 0.03 eV lower.", "With r²SCAN+rVV10, VASP also relaxed the states that are stable or nearly so in a larger supercell, of 114 atoms whose images lie 15.4 Å apart, and corrected them likewise. That changed their energies by −0.01 eV at 0. In that cell they and the perfect crystal were last relaxed with four k-points in place of one, which by itself changed their energies by up to 0.01 eV. DD-RSH-CAM wasn't run in that cell, and its energies at those charges are given the same changes. Any other charge takes the change of the nearest one that was repeated.", "The defect is neutral at every Fermi level, with no level found in the gap. No positive state was found to be stable in the gap. No negative state was found to be stable in the gap.", "Counting from the valence-band top, the study from r²SCAN+rVV10's energies, in HSE06's gap of 1.2 eV, has no level in the gap.", "At a charge of 0, it has 6 Te at 2.72 Å, where Mo had 6 Te at 2.71 Å.", "The defect's own relaxation in DD-RSH-CAM gained 0.00 eV at 0.", "Each layer's mean position in its plane was held, since in a supercell one defect can make whole layers slide, as it couldn't in a large crystal. Where W has a partly filled d or f shell, its levels are less sure, since its starting structures and spins come from semilocal functionals, and a hybrid too can misplace such a shell. No run was made at a negative charge, since the search stops where PBEsol shows no level of the defect's own for more electrons, so such a state isn't ruled out."]}, "run_times": ["HSE06 single point, with a search for lower states, in our DFT code (54 atoms): 724 s on 8 vCPUs (Intel Xeon).", "HSE06 relaxation, with a search for lower states, in our DFT code, 2 runs (54 atoms): 332 to 644 s each on 8 vCPUs (AMD EPYC, Intel Xeon).", "HSE06 band edges of the host in our DFT code, 2 runs (6 atoms): 9 to 10 s each on 16 vCPUs (Intel Xeon).", "HSE06 relaxation of the host's own cell in our DFT code (6 atoms): 12 s on 8 vCPUs (AMD EPYC).", "DD-RSH-CAM single point, with a search for lower states, in our DFT code (54 atoms): 1,461 s on 8 vCPUs (Intel Xeon).", "DD-RSH-CAM relaxation, with a search for lower states, in our DFT code, 2 runs (54 atoms): 308 to 1,478 s each on 8 vCPUs (AMD EPYC, Intel Xeon).", "DD-RSH-CAM band edges of the host in our DFT code, 2 runs (6 atoms): 14 to 15 s each on 16 vCPUs (Intel Xeon).", "DD-RSH-CAM relaxation of the host's own cell in our DFT code (6 atoms): 12 s on 8 vCPUs (AMD EPYC).", "HSE06 single point of a reference in our DFT code, 2 runs (1 atoms): 11 to 14 s each on 8 vCPUs (AMD EPYC).", "r²SCAN+rVV10 single point, with a search for lower states, in our DFT code, 2 runs (54 atoms): 156 to 200 s each on 8 vCPUs (AMD EPYC).", "r²SCAN+rVV10 single point of a reference in our DFT code, 2 runs (1 atoms): 3 to 4 s each on 8 vCPUs (AMD EPYC)."]}